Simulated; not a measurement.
{"formula": "MnPd6Ga2", "space_group": "C2/m", "property": "altermagnetism and spin splitting", "method": {"name": "r²SCAN", "program": "dft", "known_error": "Its classing of a given order agreed with a second analysis for all 137 antiferromagnets in our tests, so it is as sure as the calculated order and structure."}, "notes": ["The remaining notes are on the crystal's structure and ground state.", "r²SCAN can give a metal moments that are too large, or that the real one lacks, and can choose the wrong order."], "structure": {"cell": {"a": 8.28, "b": 4.053, "c": 8.048, "beta": 101.91}, "sites": [["Mn", "2a", 0, 0, 0], ["Pd", "4i", 0.006, 0, 0.3191], ["Pd", "4i", 0.3374, 0, 0.4452], ["Pd", "4i", 0.3386, 0, 0.0989], ["Ga", "4i", 0.3168, 0, 0.7612]], "relaxed_in": "r²SCAN", "starting_structure": "a calculated one from the Alexandria database"}, "values": {"is_altermagnet": false, "largest_spin_moment_within_a_sphere_μB": 4.04}, "ground_state": {"method": "r²SCAN", "program": "dft", "energy_above_hull_meV_per_atom": 71, "magnetic_order": "antiferromagnetic"}, "notes_on_the_results": {"notes": ["In the calculated order, spins are parallel out to 4.05 Å, and opposed in all of the Mn–Mn pairs at 4.61 Å. The real crystal's pattern can be another.", "It isn't an altermagnet, since a translation takes one spin's atoms to the other's, which makes the two spins' bands the same at every k-point. None of the orders that were searched is one."]}}